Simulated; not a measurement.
{"formula": "Ag2BiO3", "space_group": "Pnn2", "property": "orbital make-up of the electronic states", "method": {"name": "r²SCAN, with Löwdin's projections of the states", "program": "our DFT code", "known_error": "In our tests on 61 crystals, our DFT code and VASP agreed within 0.05 eV on a centre and 1 point on a share nine times in ten, but another choice of orbitals often changes a share by 10 to 60% of itself, and typically moves a centre by 0.1 eV, or by 0.3 for an early metal's d and 0.7 for a metal's p."}, "notes": ["Our DFT code projects the states on free atoms' orbitals, made orthogonal by Löwdin's method, and our own script averages over energy, so counts and shares are approximate.", "A shell's centre is the mean energy of the middle 80% of its filled states, over all its element's atoms, and its marks are the means around their 10% and 90% points. Its count includes its share of the bonds, so a formally empty shell has one too.", "What a shell has below the lowest energy that is counted, as in the 2s bands of N, O and F, is left out, so its count can be short.", "Energies are from the valence-band top, and states are counted down to −12 eV, or −17 for Bi 6s. A shell may have gaps between its marks, so its centre is a mean and needn't be a level. Weight in a distant band can pull a mark far out, and the centre too.", "The shares of the highest filled and the lowest empty state are means over any states that are degenerate with them. Those within 0.3 eV can differ, since a flatter band nearby can outweigh that state.", "The rest of the states lies in shells that aren't named, such as most elements' outer s, or in no orbital, as between the atoms. Most metals' empty p shells aren't projected on, so their neighbours' counts and shares take in part of that weight.", "These states are calculated without spin–orbit coupling, which would split Bi 6p.", "The remaining notes are on the crystal's structure and ground state.", "r²SCAN puts Cu's and Ag's filled d levels too high, so such a compound's gap is typically 0.8 to 1.5 eV too narrow, and can close."], "structure": {"cell": {"a": 6.041, "b": 6.302, "c": 9.595}, "sites": [["Ag", "4c", 0.0278, 0.2532, 0], ["Ag", "4c", 0.2467, 0.0011, 0.2569], ["Bi", "2a", 0, 0, 0.6459], ["Bi", "2b", 0, 0.5, 0.3554], ["O", "4c", 0.1085, 0.7139, 0.5075], ["O", "4c", 0.1738, 0.6844, 0.1968], ["O", "4c", 0.1969, 0.8214, 0.8186]], "relaxed_in": "r²SCAN", "starting_structure": "a measured one from the Crystallography Open Database"}, "values": {"filled_shells": {"Ag 4d": {"electrons_per_atom": 9.8, "centre_eV": -2.86, "lower_mark_eV": -4.5, "upper_mark_eV": -1.2}, "Bi 6s": {"electrons_per_atom": 1.4, "centre_eV": -9.13, "lower_mark_eV": -10.8, "upper_mark_eV": -1.9}, "Bi 6p": {"electrons_per_atom": 1.2, "centre_eV": -4.77, "lower_mark_eV": -6.0, "upper_mark_eV": -1.9}, "O 2p": {"electrons_per_atom": 5.0, "centre_eV": -3.4, "lower_mark_eV": -6.1, "upper_mark_eV": -0.9}}, "shares_within_0.3_eV_of_the_valence_band_top_percent": {"O 2p": 57, "Ag 4d": 29, "Bi 6s": 8, "Bi 6p": 1, "the rest": 5}, "shares_within_0.3_eV_of_the_conduction_band_bottom_percent": {"O 2p": 53, "Bi 6s": 23, "Bi 6p": 6, "Ag 4d": 5, "the rest": 13}, "shares_of_the_highest_filled_state_percent": {"O 2p": 68, "Ag 4d": 16, "Bi 6s": 14, "the rest": 2}, "shares_of_the_lowest_empty_state_percent": {"O 2p": 51, "Bi 6s": 25, "Bi 6p": 12, "Ag 4d": 5, "the rest": 8}}, "ground_state": {"method": "r²SCAN", "program": "our DFT code", "energy_above_hull_meV_per_atom": 0, "magnetic_order": "none"}, "run_times": {"this_property": ["Our DFT code, r²SCAN single point with density of states (24 atoms, 48 k-points, 486-point k-mesh for the density of states): 87 s on 16 vCPUs (AMD EPYC)."]}}